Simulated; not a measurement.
{"formula": "Y0.75La0.25CoO3", "space_group": "Pnma", "property": "random alloy", "of": {"alloy": "Y1-xLaxCoO3", "x": 0.25}, "method": {"name": "r²SCAN+U (U = 2.3 eV on Co) on a special quasirandom cell of 80 atoms, at 0 K and without the entropy of mixing; the gap is HSE06's without spin–orbit coupling, from that cell's highest filled level to its lowest empty one", "program": "The DFT code, and icet 4.0 for the arrangement", "known_error": "In our tests on 44 magnetic insulators of 3d metals, HSE06 missed the measured gap, mostly an edge of absorption, by 0.7 eV on average, and was usually too wide."}, "notes": ["The gap is that of one small arrangement, whose outermost levels may lie on a few atoms, so it can differ in a larger cell.", "In our tests two codes' mixing energies differed by up to 1.3 meV per atom, which here would be 0.03 eV in the interaction parameter.", "r²SCAN+U can choose the wrong magnetic order for an end member, or give one to a crystal that really has none.", "The cell holds only 4 La atoms, so it is a rough stand-in for a random alloy.", "The distances are means over each shared site's 8 nearest atoms."], "caution": "Some of these results are doubtful; see the notes after them.", "structure": {"cell": {"a": 5.623, "b": 7.545, "c": 5.33}, "sites": [[{"Y": 0.75, "La": 0.25}, "4c", 0.0664, 0.25, 0.4817], ["Co", "4a", 0, 0, 0], ["O", "4c", 0.4704, 0.25, 0.5992], ["O", "8d", 0.1992, 0.5516, 0.6967]], "relaxed_in": "r²SCAN+U", "starting_structure": "one between the relaxed YCoO3 and LaCoO3, both begun in the structure of YCoO3, which is a calculated one from the Materials Project"}, "values": {"band_gap_eV": 2.74, "mixing_energy_meV_per_atom": 30.3, "interaction_parameter_eV_per_shared_site": 0.807, "formation_energy_eV_per_atom": -2.547, "net_spin_moment_μB_per_atom": 0.0, "mean_sizes_of_spin_moments_in_atomic_spheres_μB": {"Co": 2.9, "O": 0.05}, "density_g_per_cm3": 6.12, "volume_Å3_per_atom": 11.3, "volume_above_vegards_law_percent": 6.1, "mean_nearest_neighbour_distances_Å": {"Y–O": 2.43, "La–O": 2.53}}, "ground_state": {"method": "r²SCAN+U", "program": "dft", "energy_above_hull_meV_per_atom": 37}, "notes_on_the_results": {"notes": ["Those differ slightly, which adds to the error of any difference between the runs, and can by itself fail a check.", "LaCoO3 keeps this space group, but differs much from YCoO3 in its atoms' places or its cell's shape, and the mixing energy and Vegard's law are taken from that form.", "Among measured and predicted phases the hull is of Co3O4 (Fd-3m), Y2O3 (Ia-3), LaCoO3 (R-3c) and Y2O2(O2) (C2/m), and lies 7 meV per atom below those end members.", "The cell's spins were started in the antiferromagnetic order that was found for LaCoO3, with its ions' orbitals filled as in the end members. No other start was tried, so a lower state may exist, and a real alloy's spins may be disordered. The mixing energy is taken from each end member's own lowest state, which for YCoO3 has no moments.", "The structure is the supercell's average, in YCoO3's symmetry, and the atoms lie up to 0.22 Å from its sites. A learned potential took the relaxation's first steps, and DFT finished it.", "The formation energy is relative to hcp Y (ferromagnetic in r²SCAN, unlike the real metal; the moments lower that metal by about 40 meV per Y atom), double hcp La, Co's fitted energy and O₂'s fitted energy."]}, "run_times": {"this_property": ["r²SCAN+U single point, 12 runs (20 atoms): from 6 s (36 k-points, light settings) to 28 s (36 k-points, spin-polarised) on 4 vCPUs (AMD EPYC), summing to 4.0 min.", "r²SCAN+U single point, 6 runs (spin-polarised): from 10 s (20 atoms, 90 k-points, light settings) to 26 s (20 atoms, 180 k-points) on 16 vCPUs (AMD EPYC), summing to 1.9 min.", "r²SCAN+U search for the lowest filling of the orbitals, 9 runs (20 atoms, spin-polarised, light settings): from 2.4 min to 20 min (both of those: 18 k-points) on 4 vCPUs (AMD EPYC), summing to 69 min.", "r²SCAN+U relaxation, 4 runs (20 atoms): from 15 s (200 k-points, 5 steps) to 69 s (90 k-points, spin-polarised, 14 steps) on 16 vCPUs, summing to 2.3 min.", "r²SCAN+U single point with band energies, 2 runs (20 atoms, 200 k-points): 10 s (bands at 41 k-points) and 11 s (bands at 81 k-points) on 16 vCPUs (AMD EPYC).", "r²SCAN+U single point with band energies (20 atoms, 200 k-points, bands at 7 k-points): 15 s on 4 vCPUs (AMD EPYC).", "The learned potential PET-OMat, first guess at the structure, which DFT may not use (20 atoms): 9 s on 4 vCPUs (AMD EPYC).", "r²SCAN+U single point, 26 runs (20 atoms): from 8 s (36 k-points, light settings) to 38 s (36 k-points, spin-polarised) on 4 vCPUs, summing to 10 min.", "r²SCAN+U single point, 13 runs (spin-polarised): from 11 s (20 atoms, 72 k-points, light settings) to 10 min (80 atoms, 48 k-points) on 16 vCPUs (AMD EPYC), summing to 15 min.", "r²SCAN+U relaxation, 14 runs: from 14 s (20 atoms, 36 k-points, spin-polarised, 6 steps) to 10 min (80 atoms, 3×3×3 k-mesh, spin-polarised, 5 steps) on 16 vCPUs (AMD EPYC), summing to 20 min.", "r²SCAN+U single point (20 atoms, 36 k-points, spin-polarised): 3.4 min on 4 vCPUs (AMD EPYC).", "r²SCAN+U single point with band energies, 4 runs (spin-polarised): from 30 s (20 atoms, 150 k-points, bands at 61 k-points) to 9.4 min (80 atoms, 48 k-points, bands at 14 k-points) on 16 vCPUs (AMD EPYC), summing to 17 min.", "The learned potential PET-OMat, relaxations of the shaken end members, with the choice of their supercell (80 atoms): 65 s on 4 vCPUs (AMD EPYC).", "icet and the learned potential PET-OMat, search for a special quasirandom structure, and its relaxation to start DFT from (80 atoms): 62 s on 4 vCPUs (AMD EPYC).", "r²SCAN+U relaxation, unconverged (80 atoms, 3×3×3 k-mesh, spin-polarised, 6 steps): 21 min on 16 vCPUs (AMD EPYC).", "HSE06 single point with band energies, 2 runs (80 atoms, 8 k-points, bands at 1 k-point, spin-polarised): 4.0 to 10 min each on 32 vCPUs (AMD EPYC).", "PBEsol+U single point, 2 runs (80 atoms, 4 k-points, spin-polarised): 20 to 34 s each on 16 vCPUs (AMD EPYC).", "PBEsol+U search for the lowest filling of the orbitals (80 atoms, 4 k-points, spin-polarised, light settings): 17 min on 16 vCPUs (AMD EPYC).", "Together these used 39 vCPU-hours.", "Its runs, timed or not, include those on its pure end members."]}}